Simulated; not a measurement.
{"material": "YSn₃ on SiGe(001)", "family": "metallic compounds on silicon and germanium", "design": {"semiconductor": "SiGe", "face": "(001)", "contact": "YSn3"}, "name": "YSn₃ on SiGe(001)", "semiconductor": "SiGe", "semiconductor_face": "(001)", "contact": "YSn3", "contact_structure": "relaxed from COD 4343790", "contact_space_group": "Pm-3m", "spin": "none, so any magnetic order is left out", "terminating_element": null, "segregated_element": null, "method": "Periodic cells of alternating semiconductor and contact, each with two interfaces and its own orientation of the contact, which takes the strain. The learned potential PET-MAD chose each cell's endings and arrangement. Our DFT code then relaxed all but the semiconductor's middle in r²SCAN (PAW, 480 eV). A barrier joins r²SCAN's Fermi level to the bulk's HSE06 band edges through the electrostatic potential in that middle, with spin–orbit coupling in the valence edge. It and the interface energy are means of the cell's two interfaces. The interface energy is against the bulk semiconductor and the strained contact, whose strain energy is the learned potential's, at the chemical potentials given, and against the pure element for any added atoms. A relaxation has settled once its forces are under 0.12 eV/Å and the next step promises under 0.03 eV, or once they are under 0.35 eV/Å and two steps have gained under 0.03 eV.", "check_against_measurements": {"summary": "This method failed its comparison with measurements on such contacts. Against published barriers of 12 compound contacts on Si and Ge, half of them sputtered nitrides and most with one reading, it was 0.30 eV off (root mean square). The difference between two contacts was 0.36 eV off, which is worse than the 0.26 eV of predicting none, and had the right sign in only 7 of 18 pairs that differ by 0.2 eV or more. Three of the nitrides, including the worst miss, had an amorphous layer at the interface, which the calculation lacks, but it fails without them too. SiGe and interface energies are unchecked. So these values are this method's, and aren't known to be a real contact's.", "properties": {}}, "notes": ["a negative interface energy may mean that the two crystals gain by reacting, or may come from a free chemical potential's being put in the middle of its range. The barrier is that of the arrangements found, and another search could give a different one", "every interface is clean and at 0 K; the search lets the outer 3 to 4 Å of each crystal mix, which for a reactive metal can take up most or all of the contact, as that may be only 11 Å thick", "the search is short and can miss the lowest arrangement, and the barriers have no image lowering or band bending", "the k-mesh is shifted to leave out the zone's centre, so states at a band's very edge aren't sampled; a negative barrier means that the Fermi level lies in the band, and its size is rough", "VASP supplied the band edges' small steps from the k-mesh to the true extrema, and the spin–orbit shift", "SiGe is an ordered crystal, which stands for the alloy with equal parts"], "electron_barrier_eV": 0.36, "hole_barrier_eV": 0.68, "hse06_band_gap_eV": 1.03, "interface_energy_J_per_m2": 0.16, "values_are": "means over the cells", "cells_without_a_result": 0, "barrier_standard_error_eV": 0.1, "barrier_standard_error_is": "from the 0.14 eV by which such a contact's cells usually scatter", "chemical_potentials_against_the_elements_eV": {"Si": 0.01, "Ge": 0.01, "Y": -1.02, "Sn": -0.33}, "cells": [{"contact_face": "(100)", "contact_strains_percent": [-6.7, -6.7], "area_angstrom2": 76.9, "formula": "Ge50Si45Sn36Y19", "electron_barrier_eV": 0.29, "hole_barrier_eV": 0.74, "interface_energy_J_per_m2": -0.01, "rough_electron_barriers_at_the_semiconductors_upper_and_lower_faces_from_the_field_in_its_middle_eV": [0.21, 0.37], "k_mesh": [4, 4, 1], "largest_force_eV_per_angstrom": 0.076, "relaxation_settled": true, "thickest_mixed_layer_angstrom": 0.0, "contact_atoms": 55, "contact_atoms_over_3.6_angstrom_from_the_semiconductors": 41, "structure_from_the_learned_potential": {"lattice_angstrom": [[3.921, 7.841, 0.0], [-7.841, 3.921, 0.0], [0.397, -2.509, 45.349]], "species": ["Sn", "Sn", "Sn", "Sn", "Sn", "Sn", "Sn", "Y", "Y", "Sn", "Y", "Y", "Y", "Ge", "Ge", "Ge", "Ge", "Ge", "Si", "Si", "Si", "Si", "Si", "Ge", "Ge", "Ge", "Ge", "Ge", "Si", "Si", "Si", "Si", "Si", "Ge", "Ge", "Ge", "Ge", "Ge", "Si", "Si", "Si", "Si", "Si", "Ge", "Ge", "Ge", "Ge", "Ge", "Si", "Si", "Si", "Si", "Si", "Ge", "Ge", "Ge", "Ge", "Ge", "Si", "Si", "Si", "Si", "Si", "Ge", "Ge", "Ge", "Ge", "Ge", "Si", "Si", "Si", "Si", "Si", "Ge", "Ge", "Ge", "Ge", "Ge", "Si", "Si", "Si", "Si", "Si", "Ge", "Ge", "Ge", "Ge", "Ge", "Si", "Si", "Si", "Si", "Si", "Ge", "Ge", "Ge", "Ge", "Ge", "Si", "Si", "Si", "Si", "Si", "Ge", "Ge", "Ge", "Ge", "Ge", "Y", "Y", "Sn", "Sn", "Sn", "Sn", "Y", "Y", "Y", "Y", "Sn", "Sn", "Sn", "Sn", "Sn", "Sn", "Sn", "Sn", "Sn", "Sn", "Sn", "Sn", "Y", "Y", "Y", "Y", "Sn", "Sn", "Sn", "Sn", "Sn", "Sn", "Sn", "Sn", "Sn", "Sn", "Sn", "Sn", "Y", "Y", "Y", "Y"], "cartesian_positions_angstrom": [[-3.891, 8.04, -17.309], [-2.094, 2.181, -17.228], [-0.182, 7.603, -16.752], [-6.019, 5.718, -17.136], [-1.646, 10.484, -16.941], [0.291, 4.386, -16.943], [3.018, 7.263, -17.202], [-2.767, 5.14, -16.606], [-0.215, 2.118, -14.585], [-4.848, 5.77, -14.468], [-3.891, 9.691, -14.529], [-3.964, 1.981, -14.332], [0.091, 5.919, -14.145], [-1.998, 7.764, -13.329], [-2.072, 4.102, -13.42], [2.019, 7.898, -13.347], [2.008, 3.989, -13.202], [-5.997, 3.75, -13.162], [-0.002, 7.907, -11.851], [-0.09, 3.851, -11.882], [-3.866, 7.846, -11.793], [-3.926, 3.942, -11.84], [3.828, 7.857, -11.776], [0.008, 5.875, -10.495], [-3.888, 1.998, -10.398], [-3.918, 9.8, -10.385], [-3.932, 5.884, -10.415], [-0.008, 1.964, -10.378], [1.942, 5.874, -9.044], [-1.95, 5.88, -9.068], [-1.947, 9.816, -9.021], [-5.874, 5.89, -9.014], [-1.955, 1.965, -8.989], [-5.878, 3.925, -7.625], [-1.953, 7.837, -7.652], [1.953, 7.827, -7.631], [-1.954, 3.94, -7.631], [1.957, 3.93, -7.63], [-0.005, 7.839, -6.242], [-3.917, 3.928, -6.24], [-3.914, 7.842, -6.251], [-0.004, -0.003, -6.243], [0.002, 3.923, -6.237], [-3.921, 1.96, -4.852], [-3.921, 5.881, -4.852], [-3.921, 9.802, -4.852], [0.0, 1.96, -4.852], [0.0, 5.881, -4.852], [1.96, 5.881, -3.465], [-1.96, 1.96, -3.465], [-1.96, 5.881, -3.465], [-1.96, 9.802, -3.465], [-5.881, 5.881, -3.465], [1.96, 7.841, -2.079], [-1.96, 3.921, -2.079], [-1.96, 7.841, -2.079], [-5.881, 3.921, -2.079], [1.96, 3.921, -2.079], [-3.921, 7.841, -0.693], [0.0, 0.0, -0.693], [0.0, 3.921, -0.693], [0.0, 7.841, -0.693], [-3.921, 3.921, -0.693], [-3.921, 9.802, 0.693], [0.0, 1.96, 0.693], [0.0, 5.881, 0.693], [-3.921, 1.96, 0.693], [-3.921, 5.881, 0.693], [-1.96, 5.881, 2.079], [-1.96, 9.802, 2.079], [-5.881, 5.881, 2.079], [1.96, 5.881, 2.079], [-1.96, 1.96, 2.079], [-1.96, 7.841, 3.465], [-5.881, 3.921, 3.465], [1.96, 3.921, 3.465], [1.96, 7.841, 3.465], [-1.96, 3.921, 3.465], [0.0, 3.921, 4.852], [0.0, 7.841, 4.852], [-3.921, 3.921, 4.852], [-3.921, 7.841, 4.852], [0.0, 0.0, 4.852], [-0.011, 5.878, 6.235], [-3.938, 1.975, 6.239], [-3.915, 5.882, 6.252], [-3.909, 9.787, 6.255], [0.012, 1.957, 6.238], [-1.964, 2.015, 7.596], [1.947, 5.792, 7.615], [-1.956, 5.931, 7.65], [-5.875, 5.837, 7.646], [-1.954, 9.799, 7.677], [1.912, 7.827, 8.85], [-1.877, 3.979, 9.006], [1.908, 3.832, 9.06], [-5.916, 3.9, 9.085], [-1.905, 7.868, 9.109], [3.686, 7.882, 10.392], [-3.816, 3.874, 10.402], [-3.951, 7.887, 10.424], [0.167, 7.789, 10.467], [-0.012, 3.867, 10.545], [-3.765, 5.903, 11.786], [-4.495, 9.83, 11.838], [-3.318, 1.965, 11.938], [-0.661, 1.978, 11.957], [0.493, 5.782, 11.954], [-6.028, 4.145, 12.284], [-1.78, 8.04, 12.56], [-2.085, 5.111, 13.874], [-5.051, 6.44, 14.206], [-3.428, 10.224, 14.371], [0.554, 8.58, 14.69], [1.406, 5.563, 14.794], [-0.349, 1.587, 15.009], [-4.434, 3.516, 15.516], [-2.482, 7.585, 15.841], [0.461, 3.65, 17.354], [2.442, 7.515, 17.467], [-6.447, 4.649, 17.699], [-2.379, 2.601, 17.721], [-0.357, 6.509, 17.744], [-4.596, 8.571, 17.8], [-3.484, 5.52, 17.896], [-1.475, 9.579, 17.95], [-1.5, 4.608, 20.218], [-5.423, 6.624, 20.262], [0.495, 8.569, 20.316], [-3.497, 10.52, 20.263], [-0.492, 1.702, 20.285], [-4.484, 3.671, 20.445], [1.412, 5.617, 20.346], [-2.457, 7.574, 20.351], [-2.409, 2.65, 22.852], [-6.4, 4.632, 22.936], [-0.478, 6.554, 22.918], [-4.435, 8.526, 22.871], [0.476, 3.646, 22.97], [-3.412, 5.604, 22.843], [2.426, 7.551, 22.897], [-1.466, 9.497, 22.929], [-1.329, 4.588, 26.22], [-5.525, 6.51, 25.959], [0.375, 8.538, 26.03], [-3.28, 10.505, 25.72], [-0.6, 1.619, 25.347], [-4.238, 3.674, 25.274], [1.568, 5.622, 25.417], [-2.504, 7.462, 25.31]]}, "structure_relaxed_in_r2scan": {"lattice_angstrom": [[3.921, 7.841, 0.0], [-7.841, 3.921, 0.0], [0.454, -2.461, 45.311]], "species": ["Sn", "Sn", "Sn", "Sn", "Sn", "Sn", "Sn", "Y", "Y", "Sn", "Y", "Y", "Y", "Ge", "Ge", "Ge", "Ge", "Ge", "Si", "Si", "Si", "Si", "Si", "Ge", "Ge", "Ge", "Ge", "Ge", "Si", "Si", "Si", "Si", "Si", "Ge", "Ge", "Ge", "Ge", "Ge", "Si", "Si", "Si", "Si", "Si", "Ge", "Ge", "Ge", "Ge", "Ge", "Si", "Si", "Si", "Si", "Si", "Ge", "Ge", "Ge", "Ge", "Ge", "Si", "Si", "Si", "Si", "Si", "Ge", "Ge", "Ge", "Ge", "Ge", "Si", "Si", "Si", "Si", "Si", "Ge", "Ge", "Ge", "Ge", "Ge", "Si", "Si", "Si", "Si", "Si", "Ge", "Ge", "Ge", "Ge", "Ge", "Si", "Si", "Si", "Si", "Si", "Ge", "Ge", "Ge", "Ge", "Ge", "Si", "Si", "Si", "Si", "Si", "Ge", "Ge", "Ge", "Ge", "Ge", "Y", "Y", "Sn", "Sn", "Sn", "Sn", "Y", "Y", "Y", "Y", "Sn", "Sn", "Sn", "Sn", "Sn", "Sn", "Sn", "Sn", "Sn", "Sn", "Sn", "Sn", "Y", "Y", "Y", "Y", "Sn", "Sn", "Sn", "Sn", "Sn", "Sn", "Sn", "Sn", "Sn", "Sn", "Sn", "Sn", "Y", "Y", "Y", "Y"], "cartesian_positions_angstrom": [[-3.861, 8.09, -17.312], [-2.084, 2.196, -17.289], [-0.296, 7.631, -16.759], [-6.017, 5.75, -17.167], [-1.649, 10.535, -16.89], [0.208, 4.355, -16.962], [2.831, 7.177, -17.165], [-2.835, 5.135, -16.676], [-0.234, 2.099, -14.609], [-4.895, 5.736, -14.492], [-3.866, 9.684, -14.5], [-3.966, 2.004, -14.335], [0.115, 5.942, -14.218], [-1.966, 7.78, -13.302], [-2.037, 4.115, -13.393], [2.04, 7.891, -13.291], [2.0, 3.983, -13.217], [-5.981, 3.73, -13.117], [0.017, 7.88, -11.83], [-0.065, 3.861, -11.865], [-3.865, 7.838, -11.791], [-3.913, 3.946, -11.818], [3.858, 7.866, -11.724], [0.016, 5.872, -10.465], [-3.874, 1.994, -10.405], [-3.913, 9.79, -10.379], [-3.927, 5.884, -10.402], [0.003, 1.977, -10.357], [1.955, 5.863, -9.024], [-1.945, 5.878, -9.047], [-1.935, 9.81, -9.027], [-5.871, 5.89, -8.998], [-1.95, 1.966, -8.986], [-5.873, 3.918, -7.624], [-1.945, 7.842, -7.645], [1.959, 7.828, -7.63], [-1.955, 3.934, -7.622], [1.961, 3.924, -7.613], [0.002, 7.84, -6.241], [-3.916, 3.926, -6.237], [-3.909, 7.842, -6.246], [0.001, -0.005, -6.242], [0.0, 3.921, -6.233], [-3.921, 1.96, -4.852], [-3.921, 5.881, -4.852], [-3.921, 9.802, -4.852], [0.0, 1.96, -4.852], [0.0, 5.881, -4.852], [1.96, 5.881, -3.465], [-1.96, 1.96, -3.465], [-1.96, 5.881, -3.465], [-1.96, 9.802, -3.465], [-5.881, 5.881, -3.465], [1.96, 7.841, -2.079], [-1.96, 3.921, -2.079], [-1.96, 7.841, -2.079], [-5.881, 3.921, -2.079], [1.96, 3.921, -2.079], [-3.921, 7.841, -0.693], [0.0, 0.0, -0.693], [0.0, 3.921, -0.693], [0.0, 7.841, -0.693], [-3.921, 3.921, -0.693], [-3.921, 9.802, 0.693], [0.0, 1.96, 0.693], [0.0, 5.881, 0.693], [-3.921, 1.96, 0.693], [-3.921, 5.881, 0.693], [-1.96, 5.881, 2.079], [-1.96, 9.802, 2.079], [-5.881, 5.881, 2.079], [1.96, 5.881, 2.079], [-1.96, 1.96, 2.079], [-1.96, 7.841, 3.465], [-5.881, 3.921, 3.465], [1.96, 3.921, 3.465], [1.96, 7.841, 3.465], [-1.96, 3.921, 3.465], [0.0, 3.921, 4.852], [0.0, 7.841, 4.852], [-3.921, 3.921, 4.852], [-3.921, 7.841, 4.852], [0.0, 0.0, 4.852], [-0.011, 5.877, 6.233], [-3.938, 1.977, 6.24], [-3.92, 5.879, 6.246], [-3.913, 9.786, 6.255], [0.013, 1.959, 6.233], [-1.96, 2.019, 7.59], [1.944, 5.795, 7.617], [-1.961, 5.915, 7.637], [-5.876, 5.846, 7.641], [-1.956, 9.799, 7.675], [1.909, 7.835, 8.842], [-1.872, 3.973, 9.013], [1.91, 3.836, 9.068], [-5.918, 3.91, 9.081], [-1.915, 7.853, 9.082], [3.692, 7.876, 10.368], [-3.827, 3.886, 10.395], [-3.936, 7.873, 10.429], [0.149, 7.783, 10.426], [-0.006, 3.889, 10.564], [-3.757, 5.898, 11.81], [-4.502, 9.835, 11.823], [-3.308, 1.962, 11.909], [-0.696, 1.978, 11.966], [0.567, 5.817, 11.955], [-6.056, 4.2, 12.288], [-1.74, 8.05, 12.573], [-2.11, 5.146, 13.877], [-5.1, 6.442, 14.24], [-3.414, 10.245, 14.358], [0.537, 8.547, 14.671], [1.436, 5.573, 14.843], [-0.4, 1.534, 15.072], [-4.451, 3.496, 15.524], [-2.487, 7.615, 15.827], [0.455, 3.645, 17.431], [2.442, 7.523, 17.615], [-6.44, 4.664, 17.758], [-2.372, 2.602, 17.726], [-0.363, 6.512, 17.711], [-4.594, 8.55, 17.812], [-3.472, 5.527, 17.865], [-1.483, 9.576, 17.936], [-1.43, 4.582, 20.173], [-5.403, 6.584, 20.266], [0.517, 8.526, 20.281], [-3.436, 10.497, 20.337], [-0.465, 1.662, 20.381], [-4.405, 3.637, 20.348], [1.472, 5.602, 20.333], [-2.433, 7.542, 20.27], [-2.426, 2.664, 22.812], [-6.393, 4.648, 22.895], [-0.473, 6.555, 22.849], [-4.442, 8.522, 22.883], [0.488, 3.671, 22.956], [-3.395, 5.614, 22.787], [2.406, 7.549, 22.917], [-1.46, 9.479, 22.808], [-1.378, 4.587, 26.159], [-5.529, 6.532, 25.935], [0.381, 8.6, 26.016], [-3.364, 10.515, 25.7], [-0.61, 1.659, 25.278], [-4.323, 3.684, 25.16], [1.477, 5.655, 25.381], [-2.455, 7.492, 25.257]]}}, {"contact_face": "(110)", "contact_strains_percent": [2.2, -3.6], "area_angstrom2": 92.2, "formula": "Ge53Si48Sn38Y17", "electron_barrier_eV": 0.43, "hole_barrier_eV": 0.61, "interface_energy_J_per_m2": 0.33, "rough_electron_barriers_at_the_semiconductors_upper_and_lower_faces_from_the_field_in_its_middle_eV": [0.29, 0.56], "k_mesh": [4, 2, 1], "largest_force_eV_per_angstrom": 0.071, "relaxation_settled": true, "thickest_mixed_layer_angstrom": 0.0, "contact_atoms": 55, "contact_atoms_over_3.6_angstrom_from_the_semiconductors": 40, "structure_from_the_learned_potential": {"lattice_angstrom": [[7.841, 0.0, 0.0], [0.0, 11.762, 0.0], [0.926, 4.071, 39.765]], "species": ["Sn", "Sn", "Sn", "Sn", "Sn", "Sn", "Y", "Y", "Y", "Sn", "Sn", "Y", "Ge", "Ge", "Ge", "Ge", "Ge", "Ge", "Si", "Si", "Si", "Si", "Si", "Si", "Ge", "Ge", "Ge", "Ge", "Ge", "Ge", "Si", "Si", "Si", "Si", "Si", "Si", "Ge", "Ge", "Ge", "Ge", "Ge", "Ge", "Si", "Si", "Si", "Si", "Si", "Si", "Ge", "Ge", "Ge", "Ge", "Ge", "Ge", "Si", "Si", "Si", "Si", "Si", "Si", "Ge", "Ge", "Ge", "Ge", "Ge", "Ge", "Si", "Si", "Si", "Si", "Si", "Si", "Ge", "Ge", "Ge", "Ge", "Ge", "Ge", "Si", "Si", "Si", "Si", "Si", "Si", "Ge", "Ge", "Ge", "Ge", "Ge", "Ge", "Si", "Si", "Si", "Si", "Si", "Si", "Ge", "Ge", "Ge", "Ge", "Ge", "Ge", "Si", "Si", "Si", "Si", "Si", "Si", "Ge", "Ge", "Ge", "Ge", "Ge", "Sn", "Y", "Sn", "Sn", "Y", "Y", "Y", "Sn", "Sn", "Sn", "Sn", "Sn", "Sn", "Sn", "Sn", "Sn", "Y", "Y", "Y", "Sn", "Sn", "Sn", "Sn", "Sn", "Sn", "Sn", "Sn", "Sn", "Y", "Y", "Y", "Sn", "Sn", "Sn", "Sn", "Sn", "Sn", "Sn", "Sn", "Sn", "Y", "Y", "Y"], "cartesian_positions_angstrom": [[4.884, 6.88, -14.337], [7.434, 8.55, -14.291], [2.488, 10.621, -14.341], [1.991, 4.662, -14.05], [4.92, 0.747, -13.844], [7.642, 2.668, -13.239], [4.772, 4.061, -12.801], [7.704, 11.201, -12.68], [2.299, 7.748, -12.718], [7.387, 5.794, -12.729], [3.05, 11.611, -11.612], [1.705, 4.128, -10.892], [3.934, 2.208, -10.518], [0.018, 1.574, -10.584], [3.926, 6.206, -10.54], [0.11, 9.266, -10.426], [3.896, 9.251, -10.465], [0.062, 6.699, -10.205], [5.917, 1.953, -9.175], [5.896, 9.678, -9.132], [2.009, 9.709, -9.008], [5.854, 6.002, -9.077], [1.966, 1.901, -9.072], [2.089, 6.052, -8.886], [5.867, 11.731, -7.767], [5.898, 3.932, -7.755], [1.93, 3.918, -7.641], [1.978, 11.715, -7.649], [5.863, 7.86, -7.57], [1.989, 7.92, -7.445], [3.95, -0.008, -6.274], [3.944, 3.926, -6.296], [3.956, 7.847, -6.165], [-0.027, -0.007, -6.297], [-0.038, 3.932, -6.262], [-0.028, 7.84, -6.198], [3.921, 1.96, -4.852], [3.921, 5.881, -4.852], [3.921, 9.802, -4.852], [0.0, 1.96, -4.852], [0.0, 5.881, -4.852], [0.0, 9.802, -4.852], [5.881, 9.802, -3.465], [5.881, 1.96, -3.465], [5.881, 5.881, -3.465], [1.96, 9.802, -3.465], [1.96, 1.96, -3.465], [1.96, 5.881, -3.465], [5.881, 0.0, -2.079], [5.881, 3.921, -2.079], [5.881, 7.841, -2.079], [1.96, 0.0, -2.079], [1.96, 3.921, -2.079], [1.96, 7.841, -2.079], [0.0, 7.841, -0.693], [0.0, 0.0, -0.693], [0.0, 3.921, -0.693], [3.921, 7.841, -0.693], [3.921, 0.0, -0.693], [3.921, 3.921, -0.693], [0.0, 9.802, 0.693], [0.0, 1.96, 0.693], [0.0, 5.881, 0.693], [3.921, 9.802, 0.693], [3.921, 1.96, 0.693], [3.921, 5.881, 0.693], [1.96, 5.881, 2.079], [1.96, 9.802, 2.079], [1.96, 1.96, 2.079], [5.881, 5.881, 2.079], [5.881, 9.802, 2.079], [5.881, 1.96, 2.079], [1.96, 7.841, 3.465], [1.96, 0.0, 3.465], [1.96, 3.921, 3.465], [5.881, 7.841, 3.465], [5.881, 0.0, 3.465], [5.881, 3.921, 3.465], [3.921, 3.921, 4.852], [3.921, 7.841, 4.852], [3.921, 0.0, 4.852], [7.841, 3.921, 4.852], [7.841, 7.841, 4.852], [7.841, 0.0, 4.852], [3.898, 5.868, 6.231], [3.888, 9.811, 6.23], [3.887, 1.962, 6.267], [7.871, 5.866, 6.237], [7.862, 9.813, 6.236], [7.875, 1.958, 6.264], [5.868, 9.858, 7.553], [5.88, 5.814, 7.557], [5.882, 1.96, 7.591], [1.957, 9.846, 7.682], [1.968, 5.824, 7.684], [1.958, 1.958, 7.763], [5.877, 7.836, 8.784], [5.862, 0.024, 8.971], [5.893, 3.887, 8.985], [1.96, 7.834, 9.013], [1.957, 11.742, 9.204], [1.979, 3.929, 9.212], [7.719, 7.831, 10.291], [4.038, 7.828, 10.294], [7.714, 11.742, 10.481], [4.052, 3.856, 10.524], [7.755, 3.994, 10.518], [4.016, 11.744, 10.533], [7.09, 9.726, 11.649], [4.648, 5.917, 11.675], [4.435, 9.686, 11.797], [7.321, 6.005, 11.805], [4.443, 1.94, 11.978], [7.191, 1.942, 12.11], [1.96, 7.842, 12.414], [3.329, 5.665, 14.056], [0.572, 10.025, 14.008], [3.367, 11.356, 13.982], [0.533, 4.351, 14.023], [5.903, 7.808, 14.063], [3.45, 2.692, 14.593], [0.545, 1.214, 14.849], [5.705, 4.788, 15.542], [6.018, 10.875, 15.523], [3.252, 8.688, 15.614], [0.694, 7.001, 15.693], [3.191, 0.097, 17.139], [5.929, 7.906, 17.251], [0.759, 3.957, 17.172], [0.688, 9.796, 17.415], [3.356, 6.024, 17.517], [5.879, 1.973, 17.075], [0.719, 6.873, 19.005], [3.26, 2.966, 18.702], [5.842, 10.871, 18.834], [3.323, 8.958, 19.017], [5.984, 4.893, 18.877], [0.662, 1.087, 18.735], [0.668, 9.91, 20.54], [3.335, 5.916, 20.726], [5.912, 2.041, 20.414], [5.975, 7.844, 20.514], [0.712, 3.954, 20.563], [3.248, 0.201, 20.522], [5.943, 5.021, 22.316], [0.665, 1.068, 22.159], [3.343, 8.854, 22.195], [0.697, 6.859, 22.357], [3.293, 3.054, 22.203], [5.831, 10.809, 22.181], [5.936, 7.918, 23.851], [0.71, 4.019, 23.933], [3.271, 0.058, 23.806], [3.311, 5.98, 24.064], [5.942, 2.059, 23.694], [0.702, 9.874, 23.666]]}, "structure_relaxed_in_r2scan": {"lattice_angstrom": [[7.841, 0.0, 0.0], [0.0, 11.762, 0.0], [0.898, 4.15, 39.804]], "species": ["Sn", "Sn", "Sn", "Sn", "Sn", "Sn", "Y", "Y", "Y", "Sn", "Sn", "Y", "Ge", "Ge", "Ge", "Ge", "Ge", "Ge", "Si", "Si", "Si", "Si", "Si", "Si", "Ge", "Ge", "Ge", "Ge", "Ge", "Ge", "Si", "Si", "Si", "Si", "Si", "Si", "Ge", "Ge", "Ge", "Ge", "Ge", "Ge", "Si", "Si", "Si", "Si", "Si", "Si", "Ge", "Ge", "Ge", "Ge", "Ge", "Ge", "Si", "Si", "Si", "Si", "Si", "Si", "Ge", "Ge", "Ge", "Ge", "Ge", "Ge", "Si", "Si", "Si", "Si", "Si", "Si", "Ge", "Ge", "Ge", "Ge", "Ge", "Ge", "Si", "Si", "Si", "Si", "Si", "Si", "Ge", "Ge", "Ge", "Ge", "Ge", "Ge", "Si", "Si", "Si", "Si", "Si", "Si", "Ge", "Ge", "Ge", "Ge", "Ge", "Ge", "Si", "Si", "Si", "Si", "Si", "Si", "Ge", "Ge", "Ge", "Ge", "Ge", "Sn", "Y", "Sn", "Sn", "Y", "Y", "Y", "Sn", "Sn", "Sn", "Sn", "Sn", "Sn", "Sn", "Sn", "Sn", "Y", "Y", "Y", "Sn", "Sn", "Sn", "Sn", "Sn", "Sn", "Sn", "Sn", "Sn", "Y", "Y", "Y", "Sn", "Sn", "Sn", "Sn", "Sn", "Sn", "Sn", "Sn", "Sn", "Y", "Y", "Y"], "cartesian_positions_angstrom": [[4.935, 6.828, -14.351], [7.493, 8.522, -14.289], [2.557, 10.594, -14.381], [2.036, 4.721, -14.054], [4.939, 0.726, -13.9], [7.636, 2.651, -13.318], [4.809, 4.04, -12.742], [7.759, 11.211, -12.681], [2.361, 7.746, -12.748], [7.436, 5.837, -12.732], [3.058, 11.608, -11.647], [1.689, 4.111, -10.922], [3.919, 2.204, -10.514], [-0.016, 1.603, -10.619], [3.924, 6.234, -10.507], [0.092, 9.267, -10.426], [3.888, 9.219, -10.46], [0.066, 6.692, -10.189], [5.905, 1.965, -9.164], [5.884, 9.679, -9.123], [1.998, 9.695, -9.005], [5.855, 6.009, -9.044], [1.948, 1.902, -9.082], [2.079, 6.048, -8.867], [5.861, 11.734, -7.766], [5.887, 3.936, -7.743], [1.918, 3.913, -7.645], [1.969, 11.712, -7.658], [5.858, 7.872, -7.558], [1.972, 7.922, -7.435], [3.943, -0.007, -6.277], [3.933, 3.926, -6.294], [3.948, 7.844, -6.158], [-0.03, -0.008, -6.298], [-0.042, 3.935, -6.258], [-0.035, 7.837, -6.183], [3.921, 1.96, -4.852], [3.921, 5.881, -4.852], [3.921, 9.802, -4.852], [0.0, 1.96, -4.852], [0.0, 5.881, -4.852], [0.0, 9.802, -4.852], [5.881, 9.802, -3.465], [5.881, 1.96, -3.465], [5.881, 5.881, -3.465], [1.96, 9.802, -3.465], [1.96, 1.96, -3.465], [1.96, 5.881, -3.465], [5.881, 0.0, -2.079], [5.881, 3.921, -2.079], [5.881, 7.841, -2.079], [1.96, 0.0, -2.079], [1.96, 3.921, -2.079], [1.96, 7.841, -2.079], [0.0, 7.841, -0.693], [0.0, 0.0, -0.693], [0.0, 3.921, -0.693], [3.921, 7.841, -0.693], [3.921, 0.0, -0.693], [3.921, 3.921, -0.693], [0.0, 9.802, 0.693], [0.0, 1.96, 0.693], [0.0, 5.881, 0.693], [3.921, 9.802, 0.693], [3.921, 1.96, 0.693], [3.921, 5.881, 0.693], [1.96, 5.881, 2.079], [1.96, 9.802, 2.079], [1.96, 1.96, 2.079], [5.881, 5.881, 2.079], [5.881, 9.802, 2.079], [5.881, 1.96, 2.079], [1.96, 7.841, 3.465], [1.96, 0.0, 3.465], [1.96, 3.921, 3.465], [5.881, 7.841, 3.465], [5.881, 0.0, 3.465], [5.881, 3.921, 3.465], [3.921, 3.921, 4.852], [3.921, 7.841, 4.852], [3.921, 0.0, 4.852], [7.841, 3.921, 4.852], [7.841, 7.841, 4.852], [7.841, 0.0, 4.852], [3.892, 5.869, 6.227], [3.883, 9.81, 6.229], [3.883, 1.964, 6.266], [7.873, 5.868, 6.237], [7.864, 9.814, 6.231], [7.879, 1.958, 6.261], [5.871, 9.857, 7.54], [5.877, 5.816, 7.543], [5.884, 1.96, 7.578], [1.953, 9.849, 7.684], [1.97, 5.828, 7.687], [1.957, 1.96, 7.764], [5.879, 7.837, 8.775], [5.853, 0.023, 8.954], [5.897, 3.889, 8.965], [1.959, 7.839, 9.005], [1.952, 11.746, 9.2], [1.98, 3.932, 9.21], [7.718, 7.818, 10.281], [4.041, 7.858, 10.279], [7.7, 11.74, 10.465], [4.063, 3.867, 10.501], [7.748, 3.982, 10.508], [4.017, 11.761, 10.516], [7.09, 9.72, 11.629], [4.668, 5.936, 11.637], [4.446, 9.71, 11.808], [7.307, 5.988, 11.814], [4.409, 1.96, 11.978], [7.164, 1.931, 12.105], [1.97, 7.843, 12.441], [3.393, 5.674, 14.025], [0.569, 10.046, 13.98], [3.339, 11.414, 13.956], [0.608, 4.327, 13.995], [5.884, 7.863, 14.037], [3.478, 2.733, 14.687], [0.527, 1.201, 14.891], [5.764, 4.839, 15.528], [6.002, 10.889, 15.518], [3.264, 8.72, 15.65], [0.7, 7.016, 15.65], [3.181, 0.101, 17.122], [5.946, 7.852, 17.222], [0.76, 3.952, 17.17], [0.636, 9.799, 17.391], [3.379, 5.969, 17.491], [5.874, 2.006, 16.954], [0.714, 6.818, 18.989], [3.258, 2.941, 18.74], [5.824, 10.9, 18.786], [3.331, 8.937, 18.926], [6.031, 4.851, 18.865], [0.641, 1.094, 18.744], [0.675, 9.813, 20.538], [3.335, 5.937, 20.77], [5.888, 2.019, 20.378], [5.95, 7.853, 20.44], [0.716, 3.97, 20.747], [3.235, 0.076, 20.531], [5.876, 5.051, 22.408], [0.673, 1.036, 22.142], [3.362, 8.84, 22.22], [0.67, 6.881, 22.376], [3.327, 3.023, 22.228], [5.835, 10.79, 22.183], [5.928, 7.947, 23.912], [0.749, 4.009, 24.002], [3.236, 0.058, 23.825], [3.261, 6.163, 24.226], [5.978, 2.014, 23.716], [0.677, 9.876, 23.66]]}}], "notes_on_the_results": {"notes": ["the chemical potentials given are in the middle of the range that the two crystals allow; the search could add or remove atoms at those, as if from a reservoir, and the interface energy includes what that gained; had the two crystals been their only source, with pure elements left over, the same cells would give about 0.7 J/m², or less if those elements reacted in turn"]}, "run_times": ["structure search with the learned potential PET-MAD, 2 runs (150 to 156 atoms): 629 to 820 s each on 16 vCPUs (AMD EPYC, Intel Xeon).", "r²SCAN relaxation in our DFT code, 2 runs (150 to 156 atoms): 158 to 171 s each on 16 vCPUs (AMD EPYC, Intel Xeon).", "r²SCAN single point in our DFT code (150 atoms): 304 s on 60 vCPUs (AMD EPYC).", "r²SCAN single point in our DFT code (156 atoms): 131 s on 16 vCPUs (AMD EPYC)."]}